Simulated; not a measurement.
{"subject": "A step of wet etching: the Si–Ge bond of SiH₃–GeH₃, attacked in water by water, helped by H₃PO₄, with 3 further water molecules", "context": "The cluster is a free molecule that stands for one site of SiGe, with no lattice to hold it. The etchant is met in hot phosphoric acid. Clusters and etchants are crossed systematically, so this needn't be a workable etch, and one step's rate isn't a film's etch rate.", "cluster_smiles": "[SiH3:1][GeH3:2]", "etchant_smiles": "[OH2:3].OP(O)(O)=O", "numbered_atoms": "1 is the centre, 2 leaves it, and 3 or an atom like it attacks. Protons on N, O, S and halogens are free to move, so the names are of the starting forms.", "total_charge": 0, "method": {"search": "A learned potential (OrbMol-v2), with a correction for the solvent that we fitted to DFT, searched at random for the complexes, intermediates and saddles, with protons passing directly or by way of the other molecules. It kept only paths on which the named etchant breaks the named bond, though a water may bind the centre too, and which leave the cluster's other bonds whole. So an attack by another of the molecules, on another bond or on a capping group may be faster. Most of that search ran on a quicker network that we taught to copy the potential, which then refined the lowest. All structures are closed shells, so no path by way of radicals, or of the solid's own electrons and holes, was searched.", "structures_and_vibrations": "B3LYP-D4 in PySCF, in a C-PCM continuum of water with SMD's radii (but at least 2 Å for metals), then converged the lowest candidates, followed each saddle downhill to both its ends by relaxations in short steps, and gave the vibrations, by differences of its forces. Its basis is def2-SVP on H to F, and def2-TZVP on heavier atoms without the main groups' f functions, with diffuse functions on N, chalcogens and halogens. Every structure, vibration and energy here is from DFT or beyond. ", "energies": "Final energies are single points by PySCF, in the def2-TZVPD basis with density fitting, in SMD's continuum of water at 25 °C, with SMD18's radii for Br and I and at least 2 Å for each metal. Elements past Kr have def2's scalar-relativistic core potentials, and there is no other relativity, no spin–orbit coupling and no counterpoise correction. The second continuum is C-PCM, with 1.2 times the van der Waals radii (1.32 Å for H, and at least 2.4 Å for metals) and no surface tensions. The values in a vacuum are on the same structures. There most ions with two or more negative charges don't bind their last electrons, which only the basis holds in. CCSD(T) is a composite estimate of its basis limit in a vacuum, with ωB97M-V's solvation energy added: Hartree–Fock in quadruple zeta, MP2's correlation extrapolated from triple and quadruple zeta (both by PySCF), and Psi4's DLPNO-CCSD(T) less its local MP2 in triple zeta, with its normal cut-offs, but for a tight one on pairs and looser ones on triples. The bases are jun-cc-pV(n+d)Z for H, B to F and Al to Cl, cc-pwCVnZ for the d block, and aug-cc-pwCVnZ less its highest diffuse shell for the heavier p block, with core potentials from Cu on. The d block's outer cores and the heavier p block's d shells are correlated, and other cores are frozen. On 14 small reactions of ours, the local approximation was 0.014 eV (0.6% of their mean size) from canonical CCSD(T) on average, and at most 0.04 eV (3%), and bound every complex a little too weakly.", "charges_and_bond_orders": "Charges, Wiberg's bond orders (both in intrinsic atomic orbitals) and frontier levels are ωB97M-V's in SMD. Atoms are numbered by their lines in that point's own structure, and angles are in degrees.", "free_energies": "A free energy adds to each method's energy the zero-point and thermal terms of a rigid rotor and harmonic oscillator, with Grimme's free-rotor entropy for soft modes, at 1 mol/L. Each state is the lowest arrangement that was found for it, with no symmetry number or entropy of conformers, so values are for one bond. Changes of conformer and of hydrogen bonds, the moves of protons away from an intermediate's centre or within the reactants' and products' complexes, and a metal's uptake of water are all taken to be fast.", "barriers_and_rates": "The barrier is the largest rise in free energy along the path, from the separate reactants, their complex, or any intermediate that is reached before that rise's top. B3LYP-D4, with estimated thermal terms, judges which minima off the path are so reached. But where such a minimum seemed deep enough to raise the barrier, and its way in lay within about 30 kJ/mol of that top, ωB97M-V at 25 °C settles it for all methods. Every method's barrier is along the path that is lowest by ωB97M-V, which needn't be its own lowest. Rates are Eyring's, with no tunnelling or recrossing. The continuum is that of pure water at 25 °C at every temperature, which is a rough stand-in for a hot or concentrated bath, and its own entropy is counted in the energy. Bringing molecules together costs a gas's entropy here, so a barrier from the separate reactants probably grows too fast with temperature, by roughly 15 kJ/mol in 100 K, and these rates give no reliable activation energy."}, "known_errors": "These calculations missed their check against measurements, in every method. On 31 measured rates of molecules in water, ωB97M-V's barriers are 13 kJ/mol (17%) off on average, which is over a hundredfold in rate. It orders 49 of 53 clearly different pairs of molecules' rates rightly, but its differences are about as far off as the measured ones are large. Against 19 etch rates of Si, Ge and their compounds, each taken as one site's barrier, it's 27 kJ/mol (30%) off, and orders only 16 of 21 clear pairs rightly, so it doesn't predict selectivities. Its 22 activation energies are 30 kJ/mol (51%) too low on average. No molecule tested an oxidation, fluoride's attack on Si, or any bond of Si or Ge but Si–O, and nothing tested HfO₂, ZrO₂, a low-k film or any III–V compound but AlN. For bonds of Ge, ωB97M-V rightly makes SiGe slower than Si in TMAH, but with a barrier 40 kJ/mol (46%) too high. That of Ge in H₂O₂ is 57 (83%) too high, which wrongly makes it slower than Si there, though it really etches far faster. Water's own path also runs in such a bath, so a barrier above water's doesn't mean that this etchant slows the step. In our own tests, three new searches in place of the one, with an earlier and less thorough way of following them up, moved 102 barriers by 4 kJ/mol (6%) on average, 13 of them by over 10, and by at most 26. Converging and vibrating the structures again in a triple-zeta basis on every atom moved 21 smaller cases' barriers by 1.2 kJ/mol (1.4%) on average, and by at most 4. The forces leave out the grid's response. Adding it, on a finer grid, moved 34 structures' free energies by 0.3 kJ/mol on average (0.4% of a typical barrier), and by at most 3.", "separate_reactants": {"about": "The zero of every level is the cluster alone at 1 mol/L, and the etchant together with its waters at 1 mol/L, each in the continuum.", "cluster": {"centre": "Si1", "centre's_charge": 0.43, "centre's_neighbours": [{"atoms": "Si1–Ge2", "group": "GeH₃, which leaves", "length_ang": 2.39, "bond_order": 1.01, "charge": 0.23}, {"atoms": "Si1–H3", "group": "H", "length_ang": 1.486, "bond_order": 0.96, "charge": -0.13, "angle_from_the_leaving_atom": 110}, {"atoms": "Si1–H4", "group": "H", "length_ang": 1.486, "bond_order": 0.96, "charge": -0.13, "angle_from_the_leaving_atom": 110}, {"atoms": "Si1–H5", "group": "H", "length_ang": 1.486, "bond_order": 0.96, "charge": -0.13, "angle_from_the_leaving_atom": 110}], "highest_filled_eV": -10.049, "lowest_empty_eV": 1.314}, "etchant_with_its_waters": {"molecules": "H₃PO₄ + 4 H₂O", "highest_filled_eV": -11.133}}, "mechanism": "direct: no adduct of the new group was found to lie on the path", "lowest_path_found": [{"point": "the reactants' complex", "molecules": "H₃PO₄ + GeSiH₆ + 4 H₂O", "free_energy_at_25_C_kJ_per_mol": {"ωB97M-V": 28.8, "PBE0-D3(BJ)": 28.1, "r²SCAN-D4": 29.5, "LC-ωPBE-D3(BJ)": 27.2, "ωB97M-V in C-PCM": 35.6}, "energy_without_thermal_terms_by_ωB97M-V_kJ_per_mol": -20.4, "centre": "Si1", "centre's_charge": 0.43, "centre's_neighbours": [{"atoms": "Si1–Ge2", "group": "GeH₃, which leaves", "length_ang": 2.389, "bond_order": 1.01, "charge": 0.21}, {"atoms": "Si1–H12", "group": "H", "length_ang": 1.482, "bond_order": 0.96, "charge": -0.13, "angle_from_the_leaving_atom": 112}, {"atoms": "Si1–H13", "group": "H", "length_ang": 1.489, "bond_order": 0.96, "charge": -0.14, "angle_from_the_leaving_atom": 108}, {"atoms": "Si1–H14", "group": "H", "length_ang": 1.484, "bond_order": 0.96, "charge": -0.13, "angle_from_the_leaving_atom": 111}]}, {"point": "saddle 1", "what": "Between the two ends of its descents, Si1–O3 forms, Si1–Ge2 breaks and H20 moves from O3 to O8.", "unstable_mode_per_cm": "123i", "that_mode_mostly_changes": ["Si1–Ge2"], "free_energy_at_25_C_kJ_per_mol": {"ωB97M-V": 120.1, "PBE0-D3(BJ)": 116.5, "r²SCAN-D4": 115.5, "LC-ωPBE-D3(BJ)": 133.2, "ωB97M-V in C-PCM": 127.9}, "energy_without_thermal_terms_by_ωB97M-V_kJ_per_mol": 68.1, "centre": "Si1", "centre's_charge": 0.85, "centre's_neighbours": [{"atoms": "Si1–Ge2", "group": "GeH₃, which leaves", "length_ang": 2.923, "bond_order": 0.42, "charge": -0.22}, {"atoms": "Si1–O3", "group": "OH", "length_ang": 1.76, "bond_order": 0.54, "charge": -0.87, "hydrogen_bonds_accepted": 1, "angle_from_the_leaving_atom": 173}, {"atoms": "Si1–H12", "group": "H", "length_ang": 1.479, "bond_order": 0.9, "charge": -0.18, "angle_from_the_leaving_atom": 76}, {"atoms": "Si1–H13", "group": "H", "length_ang": 1.478, "bond_order": 0.92, "charge": -0.17, "angle_from_the_leaving_atom": 85}, {"atoms": "Si1–H14", "group": "H", "length_ang": 1.47, "bond_order": 0.91, "charge": -0.17, "angle_from_the_leaving_atom": 82}], "other_changing_bonds": [{"atoms": "O3–H20", "length_ang": 1.48, "bond_order": 0.21}, {"atoms": "O8–H20", "length_ang": 1.045, "bond_order": 0.62}]}, {"point": "intermediate 1", "what": "an intermediate with the bond broken and a new group on the centre", "molecules": "H₃PO₄ + SiH₄O + GeH₃⁻ + H₃O⁺ + 2 H₂O", "free_energy_at_25_C_kJ_per_mol": {"ωB97M-V": 108.1, "PBE0-D3(BJ)": 104.3, "r²SCAN-D4": 97.6, "LC-ωPBE-D3(BJ)": 123.9, "ωB97M-V in C-PCM": 113.9}, "energy_without_thermal_terms_by_ωB97M-V_kJ_per_mol": 61.5, "centre": "Si1", "centre's_charge": 1.01, "centre's_neighbours": [{"atoms": "Si1–Ge2", "group": "GeH₃, which leaves", "length_ang": 4.266, "bond_order": 0, "charge": -0.32}, {"atoms": "Si1–O10", "group": "OH", "length_ang": 1.677, "bond_order": 0.71, "charge": -0.85, "hydrogen_bonds_accepted": 2, "angle_from_the_leaving_atom": 41}, {"atoms": "Si1–H12", "group": "H", "length_ang": 1.479, "bond_order": 0.94, "charge": -0.16, "angle_from_the_leaving_atom": 147}, {"atoms": "Si1–H13", "group": "H", "length_ang": 1.482, "bond_order": 0.92, "charge": -0.17, "angle_from_the_leaving_atom": 84}, {"atoms": "Si1–H14", "group": "H", "length_ang": 1.482, "bond_order": 0.92, "charge": -0.17, "angle_from_the_leaving_atom": 90}]}, {"point": "saddle 2", "what": "Between the two ends of its descents, H25 moves from O11 to O10 and H26 moves from O10 to Ge2.", "unstable_mode_per_cm": "865i", "that_mode_mostly_changes": ["O10–H26", "Ge2–H26"], "free_energy_at_25_C_kJ_per_mol": {"ωB97M-V": 108.1, "PBE0-D3(BJ)": 99.9, "r²SCAN-D4": 89.0, "LC-ωPBE-D3(BJ)": 118.3, "ωB97M-V in C-PCM": 111.9}, "energy_without_thermal_terms_by_ωB97M-V_kJ_per_mol": 69.6, "note": "By ωB97M-V, with the thermal terms, it lies under a neighbouring minimum, and so is no barrier from that side.", "centre": "Si1", "centre's_charge": 1.01, "centre's_neighbours": [{"atoms": "Si1–Ge2", "group": "GeH₃, which leaves", "length_ang": 4.156, "bond_order": 0, "charge": -0.16}, {"atoms": "Si1–O10", "group": "OH", "length_ang": 1.662, "bond_order": 0.74, "charge": -0.89, "hydrogen_bonds_accepted": 2, "angle_from_the_leaving_atom": 41}, {"atoms": "Si1–H12", "group": "H", "length_ang": 1.484, "bond_order": 0.92, "charge": -0.18, "angle_from_the_leaving_atom": 122}, {"atoms": "Si1–H13", "group": "H", "length_ang": 1.484, "bond_order": 0.92, "charge": -0.18, "angle_from_the_leaving_atom": 127}, {"atoms": "Si1–H14", "group": "H", "length_ang": 1.484, "bond_order": 0.92, "charge": -0.18, "angle_from_the_leaving_atom": 68}], "other_changing_bonds": [{"atoms": "Ge2–H26", "length_ang": 1.91, "bond_order": 0.47}, {"atoms": "O10–H25", "length_ang": 1.554, "bond_order": 0.17}, {"atoms": "O10–H26", "length_ang": 1.184, "bond_order": 0.44}, {"atoms": "O11–H25", "length_ang": 1.026, "bond_order": 0.65}]}, {"point": "the products' complex", "molecules": "H₃PO₄ + SiH₄O + GeH₄ + 3 H₂O", "free_energy_at_25_C_kJ_per_mol": {"ωB97M-V": -32.8, "PBE0-D3(BJ)": -20.6, "r²SCAN-D4": -28.5, "LC-ωPBE-D3(BJ)": -28.6, "ωB97M-V in C-PCM": -23.7}, "energy_without_thermal_terms_by_ωB97M-V_kJ_per_mol": -73.1, "centre": "Si1", "centre's_charge": 1.02, "centre's_neighbours": [{"atoms": "Si1–Ge2", "group": "GeH₄, which leaves", "length_ang": 4.424, "bond_order": 0, "charge": 0.39}, {"atoms": "Si1–O10", "group": "OH", "length_ang": 1.667, "bond_order": 0.73, "charge": -0.87, "hydrogen_bonds_accepted": 2}, {"atoms": "Si1–H12", "group": "H", "length_ang": 1.479, "bond_order": 0.93, "charge": -0.17}, {"atoms": "Si1–H13", "group": "H", "length_ang": 1.483, "bond_order": 0.91, "charge": -0.18}, {"atoms": "Si1–H14", "group": "H", "length_ang": 1.483, "bond_order": 0.93, "charge": -0.17}]}], "barrier": {"at_25_C_kJ_per_mol": {"ωB97M-V": 120.1, "PBE0-D3(BJ)": 116.5, "r²SCAN-D4": 115.5, "LC-ωPBE-D3(BJ)": 133.2, "ωB97M-V in C-PCM": 127.9}, "range_over_the_methods_kJ_per_mol": 17.7, "that_range_as_percent_of_ωB97M-V's_barrier": 15, "by_ωB97M-V_it_runs": "from the separate reactants to saddle 1", "its_parts_by_ωB97M-V_kJ_per_mol": {"energy_in_a_vacuum": 61.3, "the_continuum": 6.8, "zero_point_energy": 1.3, "thermal_enthalpy": -1.0, "minus_T_times_entropy": 51.7}, "the_same_rise_by_the_structures'_B3LYP-D4_kJ_per_mol": 131.7}, "rates": [{"celsius": 25, "barrier_by_ωB97M-V_kJ_per_mol": 120.1, "log10_of_the_rate_per_second_with_1_mol_per_L_of_etchant": {"ωB97M-V": -8.2, "PBE0-D3(BJ)": -7.6, "r²SCAN-D4": -7.4, "LC-ωPBE-D3(BJ)": -10.5, "ωB97M-V in C-PCM": -9.6}, "log10_of_the_dilute_rate_constant_from_the_separate_reactants_by_ωB97M-V_L_per_mol_s": -8.2}, {"celsius": 80, "barrier_by_ωB97M-V_kJ_per_mol": 130.1, "log10_of_the_rate_per_second_with_1_mol_per_L_of_etchant": {"ωB97M-V": -6.4, "PBE0-D3(BJ)": -5.9, "r²SCAN-D4": -5.7, "LC-ωPBE-D3(BJ)": -8.3, "ωB97M-V in C-PCM": -7.5}}, {"celsius": 160, "barrier_by_ωB97M-V_kJ_per_mol": 144.9, "log10_of_the_rate_per_second_with_1_mol_per_L_of_etchant": {"ωB97M-V": -4.5, "PBE0-D3(BJ)": -4.1, "r²SCAN-D4": -4.0, "LC-ωPBE-D3(BJ)": -6.1, "ωB97M-V in C-PCM": -5.5}}], "net_reaction": {"about": "That bond's reaction with the neutral reagent, between separate molecules in the continuum with no explicit water, each at 1 mol/L but for water, which is pure. Against eight measured equilibria, ωB97M-V's net reactions are 28 kJ/mol (109%) too favourable for the four in which HF replaces a borate's OH, and 6 (47%) off on average for the rest.", "smiles": "O + [SiH3][GeH3] >> O[SiH3] + [GeH4]", "free_energy_at_25_C_kJ_per_mol": {"ωB97M-V": -68.0, "PBE0-D3(BJ)": -51.5, "r²SCAN-D4": -63.0, "LC-ωPBE-D3(BJ)": -59.4, "CCSD(T)": -63.8, "ωB97M-V in C-PCM": -72.0}, "energy_without_thermal_terms_by_ωB97M-V_kJ_per_mol": -53.3}, "other_saddles_or_held_points": {"about": "These are the structures' own B3LYP-D4 energies, with no thermal terms, above the reactants' complex. None is on the paths above.", "list": [{"between": ["intermediate 1", "an adduct"], "is_a_saddle": true, "energy_kJ_per_mol": 102.4, "changing_bonds_ang": ["Si–Ge 3.04"]}, {"between": ["the reactants' complex", "an adduct"], "is_a_saddle": true, "energy_kJ_per_mol": 103.5, "changing_bonds_ang": ["Si–O 1.87", "O–H 1.52", "O–H 1.22", "O–H 1.20", "O–H 1.03"]}, {"between": ["the products' complex", "an adduct"], "is_a_saddle": true, "energy_kJ_per_mol": 109.1, "changing_bonds_ang": ["Si–Ge 2.89", "Ge–H 2.63"]}]}, "starts_in_the_search": 9011, "series": ["Si–GeH₃, with H or GeH₃ on the centre, in which what changes is the number of GeH₃ groups on the centre", "Si–GeH₃, with H or OH on the centre, in which what changes is the number of OH groups on the centre", "Si–GeH₃, with H or F on the centre, in which what changes is the number of F groups on the centre", "MH₃–M′H₃, in which what changes is the elements M and M′", "SiH₃–GeH₃ with each etchant"], "structures_ang": {"the separate cluster": ["Si -0.064 -1.006 -0.659", "Ge 0.063 0.990 0.649", "H -1.444 -1.201 -1.174", "H 0.865 -0.924 -1.816", "H 0.305 -2.189 0.162", "H -0.323 2.220 -0.197", "H 1.495 1.201 1.182", "H -0.896 0.911 1.854"], "the reactants' complex": ["Si -2.875 0.438 -0.062", "Ge -1.714 1.236 -1.991", "O -0.413 -2.158 -1.719", "O 0.166 0.406 1.451", "P 1.142 -0.805 1.191", "O 2.549 -0.442 1.780", "O 1.384 -0.903 -0.356", "O 0.593 -2.031 1.823", "O 0.909 2.743 0.436", "O -1.127 -3.635 0.440", "O 3.477 1.817 0.926", "H -2.437 -0.923 0.327", "H -4.327 0.384 -0.381", "H -2.695 1.363 1.085", "H -0.184 1.177 -1.838", "H -2.109 2.705 -2.260", "H -2.105 0.411 -3.234", "H 0.002 -2.704 -2.404", "H -0.739 -2.796 -1.031", "H 0.422 1.289 1.050", "H 2.956 0.441 1.468", "H 0.662 -1.370 -0.913", "H 0.568 3.523 0.903", "H 0.633 2.851 -0.489", "H -0.507 -3.111 1.005", "H -0.781 -4.540 0.455", "H 3.916 2.345 1.611", "H 2.636 2.291 0.726"], "saddle 1": ["Si 0.001 -1.110 1.856", "Ge -1.266 -2.811 -0.155", "O 0.680 0.069 2.972", "O 1.566 2.145 -0.367", "P 0.566 2.631 0.626", "O 0.437 4.199 0.449", "O -0.859 1.997 0.468", "O 0.941 2.431 2.121", "O -1.496 0.545 -1.643", "O 1.056 0.462 -2.194", "O 1.948 -1.873 -1.601", "H -1.444 -0.840 2.015", "H 0.481 -2.377 2.447", "H 0.709 -0.589 0.678", "H -2.364 -3.843 0.356", "H -0.777 -3.673 -1.407", "H -2.294 -1.904 -0.995", "H 0.364 0.042 3.889", "H -1.843 -0.340 -1.386", "H 0.839 1.464 2.502", "H -0.178 4.645 1.058", "H -1.090 1.494 -0.372", "H -2.131 0.913 -2.280", "H 0.051 0.421 -2.116", "H 1.421 -0.469 -1.960", "H 1.330 1.126 -1.456", "H 2.108 -2.413 -2.391", "H 1.242 -2.341 -1.115"], "intermediate 1": ["Si 1.588 -3.248 0.230", "Ge 2.302 0.595 -1.480", "O -1.182 0.821 -2.278", "O -1.120 1.175 3.752", "P -0.838 0.696 2.273", "O 0.304 -0.369 2.442", "O -0.232 1.959 1.608", "O -2.046 0.159 1.574", "O -1.331 2.898 -0.461", "O 0.886 -1.726 0.218", "O -1.546 -1.092 -0.579", "H 0.659 -4.125 0.975", "H 1.762 -3.735 -1.158", "H 2.905 -3.194 0.908", "H 2.434 2.084 -0.935", "H 1.434 0.996 -2.773", "H 3.689 0.571 -2.260", "H -0.237 0.844 -2.550", "H -1.701 0.830 -3.099", "H -1.457 0.490 4.356", "H 0.528 -0.899 1.619", "H -0.715 2.337 0.765", "H -1.353 2.195 -1.154", "H -2.258 3.139 -0.305", "H -0.625 -1.438 -0.356", "H 1.405 -0.991 -0.310", "H -1.424 -0.381 -1.300", "H -1.833 -0.591 0.278"], "saddle 2": ["Si 1.533 -3.204 0.218", "Ge 2.337 0.586 -1.286", "O -1.114 0.866 -2.334", "O -1.188 1.098 3.713", "P -0.889 0.661 2.223", "O 0.279 -0.373 2.362", "O -0.321 1.964 1.596", "O -2.081 0.116 1.504", "O -1.428 2.893 -0.482", "O 0.847 -1.691 0.184", "O -1.503 -1.095 -0.667", "H 1.879 -3.575 1.612", "H 0.578 -4.201 -0.327", "H 2.766 -3.197 -0.609", "H 2.571 1.958 -0.542", "H 1.582 1.151 -2.567", "H 3.761 0.407 -1.942", "H -0.159 0.920 -2.549", "H -1.582 0.876 -3.184", "H -1.492 0.384 4.302", "H 0.506 -0.904 1.525", "H -0.803 2.334 0.754", "H -1.393 2.205 -1.189", "H -2.371 3.073 -0.342", "H -0.566 -1.419 -0.404", "H 1.456 -0.843 -0.374", "H -1.374 -0.376 -1.373", "H -1.831 -0.613 0.179"], "the products' complex": ["Si -2.060 -2.277 -1.065", "Ge -1.097 -0.266 2.756", "O -1.686 1.663 -0.514", "O 3.130 1.236 0.033", "P 1.762 1.047 -0.694", "O 1.916 1.113 -2.172", "O 0.820 2.158 -0.100", "O 1.222 -0.347 -0.181", "O 3.035 1.094 2.620", "O -1.117 -0.928 -1.329", "O -0.012 -0.220 -3.578", "H -3.031 -1.934 -0.004", "H -1.216 -3.412 -0.621", "H -2.764 -2.639 -2.318", "H -0.610 -1.491 1.967", "H -2.404 0.259 2.138", "H -1.353 -0.667 4.221", "H -2.168 1.641 0.328", "H -0.180 2.008 -0.248", "H 3.104 1.179 1.049", "H 0.329 -0.611 -0.546", "H -0.033 0.844 2.712", "H 3.540 0.336 2.956", "H 2.114 0.912 2.874", "H -0.758 -0.734 -2.257", "H -1.617 0.719 -0.791", "H 0.746 0.262 -3.160", "H 0.388 -0.949 -4.077"]}, "run_times": ["search by a learned potential (OrbMol-v2) plus a model of solvation (28 atoms): 829 s on 32 vCPUs (Intel Xeon).", "convergence of saddles, with the descents to their ends, by B3LYP-D4 in C-PCM water, in PySCF, 5 runs (28 atoms): 679 to 1,294 s each on 8 vCPUs (AMD EPYC, Intel Xeon).", "relaxation of the lowest candidates by B3LYP-D4 in C-PCM water, in PySCF, 4 runs (20 to 28 atoms): 182 to 704 s each on 8 vCPUs (AMD EPYC, Intel Xeon).", "vibrations by B3LYP-D4 in C-PCM water, in PySCF, 5 runs (28 atoms): 841 to 959 s each on 32 vCPUs (AMD EPYC, Intel Xeon).", "def2-TZVPD single points in PySCF, in four functionals in SMD water, and in ωB97M-V also in C-PCM and a vacuum, 9 runs (28 atoms): 616 to 948 s each on 8 vCPUs (AMD EPYC, Intel Xeon).", "search by a learned potential (OrbMol-v2) plus a model of solvation, 4 runs (3 to 8 atoms): 10 to 20 s each on 4 vCPUs (AMD EPYC).", "relaxation of the lowest candidates by B3LYP-D4 in C-PCM water, in PySCF, 4 runs (3 to 8 atoms): 14 to 34 s each on 4 vCPUs (AMD EPYC).", "vibrations by B3LYP-D4 in C-PCM water, in PySCF, 4 runs (3 to 8 atoms): 7 to 54 s each on 4 vCPUs (AMD EPYC).", "search by a learned potential (OrbMol-v2) plus a model of solvation (20 atoms): 636 s on 16 vCPUs (Intel Xeon).", "vibrations by B3LYP-D4 in C-PCM water, in PySCF (20 atoms): 343 s on 16 vCPUs (AMD EPYC).", "def2-TZVPD single points in PySCF, in four functionals in SMD water, and in ωB97M-V also in C-PCM and a vacuum, 5 runs (3 to 20 atoms): 18 to 464 s each on 4 vCPUs (AMD EPYC, Intel Xeon)."]}